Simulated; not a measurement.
{"formula": "Cs2TaI4Br2", "space_group": "C2/m", "property": "magnetic ground state among collinear orders", "method": {"name": "r²SCAN+rVV10", "program": "dft", "known_error": "On insulators without a U in our tests, it told rightly whether a magnet has a net moment or is an antiferromagnet in 124 of 135, missed measured ordered moments by 0.4 μB on average, and gave an order to 9 of 22 that really have none. Its competing phases and elements may have used any of our builds. Put on one zero, their energies agreed within 0.13 meV per atom in nine of ten, but about one magnetic run in fifty ended in another state."}, "notes": ["The moments are spins alone, and a site's is that within a sphere whose radius is about 0.4 of its atom's shortest bond. That holds only a third to three quarters of a 4d or 5d ion's spin.", "The values with spin–orbit coupling rest on a further run, with no atom moved and the spins started along c. All the others leave it out.", "Without a U, the gap in r²SCAN+rVV10 of a compound with moments on an open d shell can be several times too narrow.", "The magnetic orders were compared without spin–orbit coupling, which is strong on Ta, and can change which is lowest."], "caution": "Some of these results are doubtful; see the notes after them.", "structure": {"cell": {"a": 10.467, "b": 11.713, "c": 7.821, "beta": 131.76}, "sites": [["Cs", "4g", 0, 0.2649, 0], ["Ta", "2c", 0, 0, 0.5], ["I", "4h", 0, 0.2415, 0.5], ["I", "4i", 0.2198, 0, 0.9832], ["Br", "4i", 0.2558, 0, 0.5315]], "relaxed_in": "r²SCAN+rVV10", "starting_structure": "a calculated one, made by putting other elements into a structure from the Materials Project or the Crystallography Open Database and relaxing it with the learned potential PET-OMat"}, "values": {"magnetic_order": "antiferromagnetic", "kind_of_order_is_decided_in_this_method": true, "net_moment_μB_per_formula_unit": 0.0, "site_moments_μB": {"Ta": [0.58, -0.58]}, "with_spin_orbit": {"sizes_of_spin_moments_μB": {"Ta": 0.56}}, "without_it_on_the_same_k_points": {"sizes_of_spin_moments_μB": {"Ta": 0.58}}, "list_of_orders": [{"order": "the ground state's order (spins opposed in all of the Ta–Ta pairs at 7.82 Å and none at 7.85 Å)", "energy_meV_per_magnetic_atom": -6.6}, {"order": "spins opposed in none of the Ta–Ta pairs at 7.82 Å and all at 7.85 Å", "energy_meV_per_magnetic_atom": -6.5}, {"order": "spins opposed in none of the Ta–Ta pairs at 7.82 Å and half at 7.85 Å", "energy_meV_per_magnetic_atom": -3.3}, {"order": "spins opposed in all of the Ta–Ta pairs at 7.82 Å and half at 7.85 Å", "energy_meV_per_magnetic_atom": -3.3}, {"order": "parallel spins", "energy_meV_per_magnetic_atom": 0}]}, "ground_state": {"method": "r²SCAN+rVV10", "program": "dft", "energy_above_hull_meV_per_atom": 0}, "notes_on_the_results": {"notes": ["By their coarse meshes of k-points, the list's energies can be several meV off.", "Spins are opposed in all of the Ta–Ta pairs at 7.82 Å and in 1/3 at 7.85 Å. The spins form alternating (001) layers, 5.8 Å apart. With its spins parallel, the net moment is 1.00 μB per formula unit, which counts the spin outside the spheres too.", "This is the lowest state found from seven collinear starts. The list's distances and energies, per Ta, are from rougher runs with fewer k-points, on the structure relaxed from parallel spins. With the two compared states relaxed and with the full k-points, this state lies 6.7 meV per Ta below parallel spins. The list leaves out further states, from +0.1 up."]}}